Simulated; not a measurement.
{"formula": "RhAl7", "space_group": "Fm-3m", "property": "plasma frequency and Fermi velocity", "method": {"name": "r²SCAN", "program": "The DFT code and BoltzTraP2 26.3.1", "known_error": "In our tests on 28 metals, its plasma frequencies missed the measured ones by 13% in the median and were mostly too high, most of all in the magnets Fe and FeSn, at 1.7 and 2.6 times the measured."}, "notes": ["BoltzTraP2 interpolated the bands from 413 irreducible k-points. The sums over the Fermi surface are at 300 K, without spin–orbit coupling. The plasma frequency is Drude's, unscreened. All electrons are taken to have one mean free path λ, which isn't calculated. Correlations that make electrons heavier are left out."], "values": {"plasma_frequency_eV": 6.76, "rms_fermi_velocity_1e5_m_per_s": 8.49, "resistivity_times_mean_free_path_1e-16_ohm_m2": 9.41}, "structure": {"cell": {"a": 7.841}, "sites": [["Rh", "4a", 0, 0, 0], ["Al", "4b", 0.5, 0.5, 0.5], ["Al", "24d", 0, 0.25, 0.25]], "relaxed_in": "r²SCAN", "starting_structure": "a calculated one from the Alexandria database"}, "ground_state": {"method": "r²SCAN", "program": "dft", "energy_above_hull_meV_per_atom": 104, "magnetic_order": "none"}, "notes_on_the_results": {"notes": ["On their own k-mesh, these sums have 0.37 states per eV and atom at the Fermi level."]}, "run_times": {"this_property": ["r²SCAN single point with band energies, 3 runs (8 atoms, 7×7×7 k-mesh): from 5 s (bands at 35 k-points) to 6 s (bands at 165 k-points) on 4 vCPUs (Intel Xeon), summing to 17 s.", "r²SCAN single point with band energies, 4 runs (8 atoms, 7×7×7 k-mesh): from 3 s to 8 s (both of those: bands at 320 k-points) on 16 vCPUs, summing to 23 s.", "BoltzTraP2, band interpolation and Boltzmann transport, 4 runs (8 atoms): from 13 s (6 bands, 35 irreducible k-points) to 19 s (7 bands, 165 irreducible k-points) on 4 vCPUs, summing to 60 s.", "Together these used 11 vCPU-minutes."]}}